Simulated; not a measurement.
{"material": "amorphous Ba₀.₈La₀.₂O₁.₁ on GaN", "family": "amorphous insulators on GaN and silicon carbide", "design": {"channel": "GaN", "host": "Ba", "guest": "La", "share": 0.2, "nitrogen": 0}, "what": "one periodic stack of amorphous Ba₀.₈La₀.₂O₁.₁ and GaN(0001), with two interfaces", "formula": "Ba32Ga120La8H18N120O53", "method": "Quenched from the melt with the learned potential PET-MAD, and partly relaxed in r²SCAN with the channel's inner planes held. The barriers use this stack's line-up, HSE06 edges for the channel, and dielectric-dependent PBE0 edges for the vibrating glass. The channel is two mirrored halves, whose backs are capped with hydrogen and face each other across a gap.", "check_against_measurements": {"summary": "Barriers for holes were compared with 18 photoemission values from three groups, mostly of simple oxides on GaN. A change of insulator within one group's values was 0.63 eV off, against 1.03 eV for predicting no change, but among the metal oxides alone it was hardly better than predicting no change. Barriers for electrons failed the same check (1.6 eV off, no better than no change), and oxynitrides, the interface's own dipole and the other properties are unchecked.", "properties": {"barrier for holes": {"bar": "missed, with an error in a change of 0.63 eV, where 0.5 was allowed and predicting no change gives 1.03", "least_change_taken_as_resolved": "0.65 eV"}}, "failed": {"barrier for electrons": "an error in a change of 1.63 eV, against a bar of 0.50 and 1.60 for predicting no change"}}, "known_limit": "Against 12 measured cases on GaN and SiC, ten of this method's conduction edges were within about 0.8 eV, as often high as low. MgO's was about 3 eV too low, and that of an oxide of Al and Ti 1.5 eV too high. So a change in the barrier for electrons between insulators was no better than predicting none.", "caveats": ["By our own rule, a cell is partly crystallised if its cations' strongest Bragg peak is over half a perfect crystal's. Glassy ones have 0.15 to 0.4 of it, and some lie between.", "The hybrid's gaps of these glasses can miss those of real films by about 2 eV either way. Silica's is 9.9 eV against a measured 8.9 (Afanas'ev and Stesmans, 2000), and MgO's barriers on GaN are 2.3 eV for holes and 0.1 for electrons, against a measured 1.2 and 2.8 (Supardan and colleagues, 2019)."], "quench_ps": 13.8, "partly_crystallised": false, "strongest_bragg_peak_of_the_cations": 0.492, "barriers_ev": {"electrons": 1.386, "holes": -0.336}, "r2scan_gap_at_one_k_point_ev": 1.468, "largest_force_left_ev_angstrom": 0.306, "structure_from_learned_potential": {"lattice_angstrom": [[9.567, 5.524, 0.0], [-9.567, 5.524, 0.0], [0.0, 0.0, 50.42]], "sites_fractional": [["Ga", 0.0036, 0.5011, 0.5599], ["Ga", 0.1804, 0.8347, 0.559], ["Ga", 0.9981, 0.9936, 0.5597], ["Ga", 0.1651, 0.3355, 0.5595], ["Ga", 0.34, 0.6715, 0.55], ["Ga", 0.3372, 0.1751, 0.5596], ["Ga", 0.5049, 0.5081, 0.5488], ["Ga", 0.6559, 0.8244, 0.5579], ["Ga", 0.4974, 0.0034, 0.5485], ["Ga", 0.6707, 0.3382, 0.549], ["Ga", 0.8321, 0.663, 0.5576], ["Ga", 0.8277, 0.1591, 0.5592], ["N", 0.1692, 0.6648, 0.5435], ["N", 0.3336, 0.009, 0.5434], ["N", 0.1666, 0.1677, 0.5461], ["N", 0.3342, 0.5007, 0.5429], ["N", 0.5014, 0.84, 0.5413], ["N", 0.5026, 0.3384, 0.543], ["N", 0.6719, 0.6709, 0.542], ["N", 0.8284, 0.9923, 0.5454], ["N", 0.6668, 0.1689, 0.5428], ["N", 0.8393, 0.501, 0.5433], ["N", 0.0062, 0.8294, 0.5459], ["N", 0.9954, 0.3294, 0.5457], ["Ga", 0.1645, 0.6664, 0.5047], ["Ga", 0.3301, 0.0006, 0.5044], ["Ga", 0.1655, 0.1663, 0.5066], ["Ga", 0.3308, 0.4979, 0.5034], ["Ga", 0.5017, 0.8335, 0.5026], ["Ga", 0.4981, 0.3316, 0.5034], ["Ga", 0.67, 0.6696, 0.5037], ["Ga", 0.8338, 0.9992, 0.5063], ["Ga", 0.6693, 0.1671, 0.5032], ["Ga", 0.8371, 0.503, 0.5044], ["Ga", 0.0011, 0.8338, 0.5064], ["Ga", 0.9994, 0.333, 0.5065], ["N", 0.0, 0.5, 0.4923], ["N", 0.1667, 0.8333, 0.4923], ["N", 0.0, 0.0, 0.4923], ["N", 0.1667, 0.3333, 0.4923], ["N", 0.3333, 0.6667, 0.4923], ["N", 0.3333, 0.1667, 0.4923], ["N", 0.5, 0.5, 0.4923], ["N", 0.6667, 0.8333, 0.4923], ["N", 0.5, 0.0, 0.4923], ["N", 0.6667, 0.3333, 0.4923], ["N", 0.8333, 0.6667, 0.4923], ["N", 0.8333, 0.1667, 0.4923], ["Ga", 0.0, 0.5, 0.4535], ["Ga", 0.1667, 0.8333, 0.4535], ["Ga", 0.0, 0.0, 0.4535], ["Ga", 0.1667, 0.3333, 0.4535], ["Ga", 0.3333, 0.6667, 0.4535], ["Ga", 0.3333, 0.1667, 0.4535], ["Ga", 0.5, 0.5, 0.4535], ["Ga", 0.6667, 0.8333, 0.4535], ["Ga", 0.5, 0.0, 0.4535], ["Ga", 0.6667, 0.3333, 0.4535], ["Ga", 0.8333, 0.6667, 0.4535], ["Ga", 0.8333, 0.1667, 0.4535], ["N", 0.1667, 0.6667, 0.4408], ["N", 0.3333, 1.0, 0.4408], ["N", 0.1667, 0.1667, 0.4408], ["N", 0.3333, 0.5, 0.4408], ["N", 0.5, 0.8333, 0.4408], ["N", 0.5, 0.3333, 0.4408], ["N", 0.6667, 0.6667, 0.4408], ["N", 0.8333, 1.0, 0.4408], ["N", 0.6667, 0.1667, 0.4408], ["N", 0.8333, 0.5, 0.4408], ["N", 0.0, 0.8333, 0.4408], ["N", 1.0, 0.3333, 0.4408], ["Ga", 0.1667, 0.6667, 0.4019], ["Ga", 0.3333, 1.0, 0.4019], ["Ga", 0.1667, 0.1667, 0.4019], ["Ga", 0.3333, 0.5, 0.4019], ["Ga", 0.5, 0.8333, 0.4019], ["Ga", 0.5, 0.3333, 0.4019], ["Ga", 0.6667, 0.6667, 0.4019], ["Ga", 0.8333, 1.0, 0.4019], ["Ga", 0.6667, 0.1667, 0.4019], ["Ga", 0.8333, 0.5, 0.4019], ["Ga", 0.0, 0.8333, 0.4019], ["Ga", 1.0, 0.3333, 0.4019], ["N", 0.0, 0.5, 0.3892], ["N", 0.1667, 0.8333, 0.3892], ["N", 0.0, 0.0, 0.3892], ["N", 0.1667, 0.3333, 0.3892], ["N", 0.3333, 0.6667, 0.3892], ["N", 0.3333, 0.1667, 0.3892], ["N", 0.5, 0.5, 0.3892], ["N", 0.6667, 0.8333, 0.3892], ["N", 0.5, 0.0, 0.3892], ["N", 0.6667, 0.3333, 0.3892], ["N", 0.8333, 0.6667, 0.3892], ["N", 0.8333, 0.1667, 0.3892], ["Ga", 0.0, 0.5, 0.3504], ["Ga", 0.1667, 0.8333, 0.3504], ["Ga", 0.0, 0.0, 0.3504], ["Ga", 0.1667, 0.3333, 0.3504], ["Ga", 0.3333, 0.6667, 0.3504], ["Ga", 0.3333, 0.1667, 0.3504], ["Ga", 0.5, 0.5, 0.3504], ["Ga", 0.6667, 0.8333, 0.3504], ["Ga", 0.5, 0.0, 0.3504], ["Ga", 0.6667, 0.3333, 0.3504], ["Ga", 0.8333, 0.6667, 0.3504], ["Ga", 0.8333, 0.1667, 0.3504], ["N", 0.1667, 0.6667, 0.3377], ["N", 0.3333, 1.0, 0.3377], ["N", 0.1667, 0.1667, 0.3377], ["N", 0.3333, 0.5, 0.3377], ["N", 0.5, 0.8333, 0.3377], ["N", 0.5, 0.3333, 0.3377], ["N", 0.6667, 0.6667, 0.3377], ["N", 0.8333, 1.0, 0.3377], ["N", 0.6667, 0.1667, 0.3377], ["N", 0.8333, 0.5, 0.3377], ["N", 0.0, 0.8333, 0.3377], ["N", 1.0, 0.3333, 0.3377], ["H", 0.3333, 1.0, 0.3175], ["H", 0.1667, 0.1667, 0.3175], ["H", 0.3333, 0.5, 0.3175], ["H", 0.5, 0.8333, 0.3175], ["H", 0.6667, 0.6667, 0.3175], ["H", 0.6667, 0.1667, 0.3175], ["H", 0.8333, 0.5, 0.3175], ["H", 0.0, 0.8333, 0.3175], ["H", 1.0, 0.3333, 0.3175], ["Ga", 0.0133, 0.4986, 0.9995], ["Ga", 0.1697, 0.8326, 0.999], ["Ga", 0.0073, 0.0223, 0.0013], ["Ga", 0.1451, 0.3113, 0.9999], ["Ga", 0.3304, 0.6605, 0.0072], ["Ga", 0.3351, 0.165, 0.9989], ["Ga", 0.4991, 0.4923, 0.9984], ["Ga", 0.6684, 0.8317, 0.997], ["Ga", 0.4974, 0.9994, 0.9974], ["Ga", 0.6803, 0.3356, 0.9986], ["Ga", 0.8398, 0.6703, 0.9967], ["Ga", 0.8309, 0.1633, 0.0102], ["N", 0.1681, 0.6677, 0.0144], ["N", 0.3348, 0.9988, 0.0123], ["N", 0.1779, 0.1706, 0.0154], ["N", 0.3246, 0.4877, 0.0109], ["N", 0.5003, 0.831, 0.0111], ["N", 0.5083, 0.3312, 0.0114], ["N", 0.6665, 0.6637, 0.0106], ["N", 0.83, 0.9947, 0.0139], ["N", 0.6629, 0.1622, 0.0134], ["N", 0.8452, 0.5054, 0.0113], ["N", 0.0028, 0.844, 0.0103], ["N", 0.9971, 0.3297, 0.0153], ["Ga", 0.1651, 0.6673, 0.0527], ["Ga", 0.3331, 0.0001, 0.0508], ["Ga", 0.1687, 0.1668, 0.0528], ["Ga", 0.3327, 0.4961, 0.0517], ["Ga", 0.5024, 0.8357, 0.0514], ["Ga", 0.5009, 0.3325, 0.0505], ["Ga", 0.6672, 0.6659, 0.0501], ["Ga", 0.833, 0.9963, 0.0529], ["Ga", 0.6629, 0.1665, 0.0525], ["Ga", 0.8347, 0.5012, 0.0505], ["Ga", 0.0004, 0.8342, 0.0503], ["Ga", 0.0023, 0.3358, 0.0535], ["N", 0.0, 0.5, 0.0642], ["N", 0.1667, 0.8333, 0.0642], ["N", 0.0, 0.0, 0.0642], ["N", 0.1667, 0.3333, 0.0642], ["N", 0.3333, 0.6667, 0.0642], ["N", 0.3333, 0.1667, 0.0642], ["N", 0.5, 0.5, 0.0642], ["N", 0.6667, 0.8333, 0.0642], ["N", 0.5, 0.0, 0.0642], ["N", 0.6667, 0.3333, 0.0642], ["N", 0.8333, 0.6667, 0.0642], ["N", 0.8333, 0.1667, 0.0642], ["Ga", 0.0, 0.5, 0.103], ["Ga", 0.1667, 0.8333, 0.103], ["Ga", 0.0, 0.0, 0.103], ["Ga", 0.1667, 0.3333, 0.103], ["Ga", 0.3333, 0.6667, 0.103], ["Ga", 0.3333, 0.1667, 0.103], ["Ga", 0.5, 0.5, 0.103], ["Ga", 0.6667, 0.8333, 0.103], ["Ga", 0.5, 0.0, 0.103], ["Ga", 0.6667, 0.3333, 0.103], ["Ga", 0.8333, 0.6667, 0.103], ["Ga", 0.8333, 0.1667, 0.103], ["N", 0.1667, 0.6667, 0.1157], ["N", 0.3333, 1.0, 0.1157], ["N", 0.1667, 0.1667, 0.1157], ["N", 0.3333, 0.5, 0.1157], ["N", 0.5, 0.8333, 0.1157], ["N", 0.5, 0.3333, 0.1157], ["N", 0.6667, 0.6667, 0.1157], ["N", 0.8333, 1.0, 0.1157], ["N", 0.6667, 0.1667, 0.1157], ["N", 0.8333, 0.5, 0.1157], ["N", 0.0, 0.8333, 0.1157], ["N", 1.0, 0.3333, 0.1157], ["Ga", 0.1667, 0.6667, 0.1545], ["Ga", 0.3333, 1.0, 0.1545], ["Ga", 0.1667, 0.1667, 0.1545], ["Ga", 0.3333, 0.5, 0.1545], ["Ga", 0.5, 0.8333, 0.1545], ["Ga", 0.5, 0.3333, 0.1545], ["Ga", 0.6667, 0.6667, 0.1545], ["Ga", 0.8333, 1.0, 0.1545], ["Ga", 0.6667, 0.1667, 0.1545], ["Ga", 0.8333, 0.5, 0.1545], ["Ga", 0.0, 0.8333, 0.1545], ["Ga", 1.0, 0.3333, 0.1545], ["N", 0.0, 0.5, 0.1672], ["N", 0.1667, 0.8333, 0.1672], ["N", 0.0, 0.0, 0.1672], ["N", 0.1667, 0.3333, 0.1672], ["N", 0.3333, 0.6667, 0.1672], ["N", 0.3333, 0.1667, 0.1672], ["N", 0.5, 0.5, 0.1672], ["N", 0.6667, 0.8333, 0.1672], ["N", 0.5, 0.0, 0.1672], ["N", 0.6667, 0.3333, 0.1672], ["N", 0.8333, 0.6667, 0.1672], ["N", 0.8333, 0.1667, 0.1672], ["Ga", 0.0, 0.5, 0.206], ["Ga", 0.1667, 0.8333, 0.206], ["Ga", 0.0, 0.0, 0.206], ["Ga", 0.1667, 0.3333, 0.206], ["Ga", 0.3333, 0.6667, 0.206], ["Ga", 0.3333, 0.1667, 0.206], ["Ga", 0.5, 0.5, 0.206], ["Ga", 0.6667, 0.8333, 0.206], ["Ga", 0.5, 0.0, 0.206], ["Ga", 0.6667, 0.3333, 0.206], ["Ga", 0.8333, 0.6667, 0.206], ["Ga", 0.8333, 0.1667, 0.206], ["N", 0.1667, 0.6667, 0.2187], ["N", 0.3333, 1.0, 0.2187], ["N", 0.1667, 0.1667, 0.2187], ["N", 0.3333, 0.5, 0.2187], ["N", 0.5, 0.8333, 0.2187], ["N", 0.5, 0.3333, 0.2187], ["N", 0.6667, 0.6667, 0.2187], ["N", 0.8333, 1.0, 0.2187], ["N", 0.6667, 0.1667, 0.2187], ["N", 0.8333, 0.5, 0.2187], ["N", 0.0, 0.8333, 0.2187], ["N", 1.0, 0.3333, 0.2187], ["H", 0.3333, 1.0, 0.239], ["H", 0.1667, 0.1667, 0.239], ["H", 0.3333, 0.5, 0.239], ["H", 0.5, 0.8333, 0.239], ["H", 0.6667, 0.6667, 0.239], ["H", 0.6667, 0.1667, 0.239], ["H", 0.8333, 0.5, 0.239], ["H", 0.0, 0.8333, 0.239], ["H", 1.0, 0.3333, 0.239], ["Ba", 0.3351, 0.772, 0.9365], ["O", 0.39, 0.2148, 0.5939], ["Ba", 0.6527, 0.6561, 0.933], ["O", 0.7831, 0.6211, 0.5916], ["Ba", 0.6669, 0.078, 0.69], ["La", 0.9318, 0.5208, 0.9378], ["Ba", 0.0162, 0.5598, 0.7472], ["La", 0.7434, 0.2971, 0.88], ["O", 0.3704, 0.574, 0.8343], ["O", 0.0271, 0.7397, 0.713], ["O", 0.2387, 0.761, 0.7677], ["O", 0.3624, 0.5469, 0.914], ["Ba", 0.8794, 0.0032, 0.799], ["O", 0.5578, 0.7496, 0.5886], ["Ba", 0.989, 0.9869, 0.6814], ["O", 0.3128, 0.1646, 0.9627], ["O", 0.1769, 0.2401, 0.6939], ["O", 0.7346, 0.3801, 0.7837], ["Ba", 0.4153, 0.7017, 0.7471], ["O", 0.5699, 0.9081, 0.6475], ["Ba", 0.0686, 0.9327, 0.9418], ["Ba", 0.6083, 0.6252, 0.817], ["O", 0.0107, 0.0011, 0.7581], ["Ba", 0.1592, 0.5067, 0.8784], ["O", 0.0024, 0.2602, 0.7869], ["La", 0.7518, 0.9283, 0.6211], ["Ba", 0.2576, 0.0584, 0.865], ["Ba", 0.8883, 0.3272, 0.6275], ["O", 0.4054, 0.5041, 0.654], ["O", 0.5087, 0.018, 0.9615], ["O", 0.1964, 0.3813, 0.5941], ["Ba", 0.5751, 0.4701, 0.6195], ["O", 0.4048, 0.2844, 0.8397], ["O", 0.1006, 0.6596, 0.9076], ["O", 0.7654, 0.158, 0.8463], ["O", 0.069, 0.6083, 0.843], ["Ba", 0.8393, 0.5208, 0.6825], ["O", 0.9274, 0.3268, 0.9072], ["O", 0.2489, 0.8458, 0.5924], ["O", 0.1716, 0.8024, 0.9638], ["O", 0.4742, 0.4724, 0.9623], ["Ba", 0.2833, 0.7421, 0.8155], ["La", 0.5948, 0.7024, 0.6784], ["Ba", 0.499, 0.4572, 0.8744], ["Ba", 0.9268, 0.683, 0.8695], ["O", 0.0804, 0.0824, 0.8345], ["O", 0.647, 0.7594, 0.7771], ["O", 0.7251, 0.8108, 0.8525], ["La", 0.5447, 0.2292, 0.8148], ["La", 0.2187, 0.4689, 0.6861], ["Ba", 0.0046, 0.757, 0.6181], ["La", 0.5145, 0.2208, 0.9365], ["Ba", 0.2367, 0.9861, 0.7529], ["Ba", 0.5628, 0.9261, 0.8614], ["La", 0.2694, 0.3502, 0.9388], ["O", 0.6892, 0.8618, 0.9614], ["O", 0.7533, 0.9087, 0.706], ["O", 0.8185, 0.3306, 0.7141], ["O", 0.6416, 0.5485, 0.706], ["O", 0.0394, 0.163, 0.9724], ["O", 0.4188, 0.9952, 0.8351], ["Ba", 0.2408, 0.2914, 0.8051], ["O", 0.7081, 0.4307, 0.8484], ["Ba", 0.9088, 0.3832, 0.8146], ["O", 0.1095, 0.5599, 0.658], ["O", 0.407, 0.2113, 0.7798], ["O", 0.9863, 0.976, 0.5956], ["O", 0.2497, 0.0172, 0.6532], ["O", 0.0234, 0.9201, 0.8946], ["O", 0.7924, 0.7685, 0.649], ["Ba", 0.1652, 0.1828, 0.6238], ["O", 0.0146, 0.5313, 0.5949], ["O", 0.7099, 0.4506, 0.9107], ["Ba", 0.4069, 0.2466, 0.6816], ["O", 0.8548, 0.6736, 0.9604], ["Ba", 0.0017, 0.2189, 0.7377], ["Ba", 0.2886, 0.6222, 0.6175], ["Ba", 0.2577, 0.8319, 0.6863], ["O", 0.6475, 0.3191, 0.6466], ["O", 0.4021, 0.7011, 0.6981], ["Ba", 0.92, 0.044, 0.87], ["O", 0.0792, 0.4792, 0.9669], ["O", 0.5804, 0.0988, 0.9042], ["O", 0.9162, 0.1151, 0.6465], ["O", 0.1807, 0.4839, 0.7316], ["O", 0.7668, 0.1264, 0.5932], ["O", 0.434, 0.0763, 0.7126], ["Ba", 0.8077, 0.7694, 0.7395], ["Ba", 0.4524, 0.0506, 0.6216], ["O", 0.3528, 0.2588, 0.9083], ["Ba", 0.6057, 0.3242, 0.7415], ["Ba", 0.7723, 0.117, 0.9444], ["O", 0.7202, 0.3224, 0.9635]]}, "structure_after_r2scan": {"lattice_angstrom": [[9.567, 5.524, 0.0], [-9.567, 5.524, 0.0], [0.0, 0.0, 50.42]], "sites_fractional": [["Ga", 0.0016, 0.4981, 0.5598], ["Ga", 0.1754, 0.8293, 0.5596], ["Ga", 0.9913, 0.9886, 0.5597], ["Ga", 0.1625, 0.3333, 0.559], ["Ga", 0.3507, 0.6694, 0.5549], ["Ga", 0.3322, 0.1729, 0.5599], ["Ga", 0.5032, 0.516, 0.5534], ["Ga", 0.6498, 0.8212, 0.555], ["Ga", 0.5003, 0.0074, 0.55], ["Ga", 0.6693, 0.3436, 0.5505], ["Ga", 0.8254, 0.6581, 0.557], ["Ga", 0.8214, 0.1563, 0.5588], ["N", 0.1749, 0.6625, 0.5451], ["N", 0.3319, 0.0061, 0.5444], ["N", 0.1607, 0.1623, 0.546], ["N", 0.3295, 0.495, 0.5423], ["N", 0.4998, 0.8438, 0.5409], ["N", 0.4998, 0.3421, 0.5445], ["N", 0.6701, 0.671, 0.5411], ["N", 0.8248, 0.991, 0.545], ["N", 0.6657, 0.1743, 0.5425], ["N", 0.84, 0.5015, 0.5426], ["N", 0.0018, 0.8255, 0.546], ["N", 0.9912, 0.3255, 0.5455], ["Ga", 0.1671, 0.6659, 0.5062], ["Ga", 0.3303, 0.0003, 0.5052], ["Ga", 0.1647, 0.1661, 0.5069], ["Ga", 0.3312, 0.4982, 0.5043], ["Ga", 0.5, 0.8335, 0.5031], ["Ga", 0.4979, 0.3333, 0.5048], ["Ga", 0.6682, 0.6676, 0.5036], ["Ga", 0.8332, 0.999, 0.5061], ["Ga", 0.6688, 0.1678, 0.5037], ["Ga", 0.8369, 0.5024, 0.5044], ["Ga", 0.0006, 0.8328, 0.5067], ["Ga", 0.9989, 0.3327, 0.5067], ["N", 0.0, 0.5, 0.4923], ["N", 0.1667, 0.8333, 0.4923], ["N", 0.0, 0.0, 0.4923], ["N", 0.1667, 0.3333, 0.4923], ["N", 0.3333, 0.6667, 0.4923], ["N", 0.3333, 0.1667, 0.4923], ["N", 0.5, 0.5, 0.4923], ["N", 0.6667, 0.8333, 0.4923], ["N", 0.5, 0.0, 0.4923], ["N", 0.6667, 0.3333, 0.4923], ["N", 0.8333, 0.6667, 0.4923], ["N", 0.8333, 0.1667, 0.4923], ["Ga", 0.0, 0.5, 0.4535], ["Ga", 0.1667, 0.8333, 0.4535], ["Ga", 0.0, 0.0, 0.4535], ["Ga", 0.1667, 0.3333, 0.4535], ["Ga", 0.3333, 0.6667, 0.4535], ["Ga", 0.3333, 0.1667, 0.4535], ["Ga", 0.5, 0.5, 0.4535], ["Ga", 0.6667, 0.8333, 0.4535], ["Ga", 0.5, 0.0, 0.4535], ["Ga", 0.6667, 0.3333, 0.4535], ["Ga", 0.8333, 0.6667, 0.4535], ["Ga", 0.8333, 0.1667, 0.4535], ["N", 0.1667, 0.6667, 0.4408], ["N", 0.3333, 1.0, 0.4408], ["N", 0.1667, 0.1667, 0.4408], ["N", 0.3333, 0.5, 0.4408], ["N", 0.5, 0.8333, 0.4408], ["N", 0.5, 0.3333, 0.4408], ["N", 0.6667, 0.6667, 0.4408], ["N", 0.8333, 1.0, 0.4408], ["N", 0.6667, 0.1667, 0.4408], ["N", 0.8333, 0.5, 0.4408], ["N", 0.0, 0.8333, 0.4408], ["N", 1.0, 0.3333, 0.4408], ["Ga", 0.1667, 0.6667, 0.4019], ["Ga", 0.3333, 1.0, 0.4019], ["Ga", 0.1667, 0.1667, 0.4019], ["Ga", 0.3333, 0.5, 0.4019], ["Ga", 0.5, 0.8333, 0.4019], ["Ga", 0.5, 0.3333, 0.4019], ["Ga", 0.6667, 0.6667, 0.4019], ["Ga", 0.8333, 1.0, 0.4019], ["Ga", 0.6667, 0.1667, 0.4019], ["Ga", 0.8333, 0.5, 0.4019], ["Ga", 0.0, 0.8333, 0.4019], ["Ga", 1.0, 0.3333, 0.4019], ["N", 0.0, 0.5, 0.3892], ["N", 0.1667, 0.8333, 0.3892], ["N", 0.0, 0.0, 0.3892], ["N", 0.1667, 0.3333, 0.3892], ["N", 0.3333, 0.6667, 0.3892], ["N", 0.3333, 0.1667, 0.3892], ["N", 0.5, 0.5, 0.3892], ["N", 0.6667, 0.8333, 0.3892], ["N", 0.5, 0.0, 0.3892], ["N", 0.6667, 0.3333, 0.3892], ["N", 0.8333, 0.6667, 0.3892], ["N", 0.8333, 0.1667, 0.3892], ["Ga", 0.0, 0.5, 0.3504], ["Ga", 0.1667, 0.8333, 0.3504], ["Ga", 0.0, 0.0, 0.3504], ["Ga", 0.1667, 0.3333, 0.3504], ["Ga", 0.3333, 0.6667, 0.3504], ["Ga", 0.3333, 0.1667, 0.3504], ["Ga", 0.5, 0.5, 0.3504], ["Ga", 0.6667, 0.8333, 0.3504], ["Ga", 0.5, 0.0, 0.3504], ["Ga", 0.6667, 0.3333, 0.3504], ["Ga", 0.8333, 0.6667, 0.3504], ["Ga", 0.8333, 0.1667, 0.3504], ["N", 0.1667, 0.6667, 0.3377], ["N", 0.3333, 1.0, 0.3377], ["N", 0.1667, 0.1667, 0.3377], ["N", 0.3333, 0.5, 0.3377], ["N", 0.5, 0.8333, 0.3377], ["N", 0.5, 0.3333, 0.3377], ["N", 0.6667, 0.6667, 0.3377], ["N", 0.8333, 1.0, 0.3377], ["N", 0.6667, 0.1667, 0.3377], ["N", 0.8333, 0.5, 0.3377], ["N", 0.0, 0.8333, 0.3377], ["N", 1.0, 0.3333, 0.3377], ["H", 0.3333, 1.0, 0.3175], ["H", 0.1667, 0.1667, 0.3175], ["H", 0.3333, 0.5, 0.3175], ["H", 0.5, 0.8333, 0.3175], ["H", 0.6667, 0.6667, 0.3175], ["H", 0.6667, 0.1667, 0.3175], ["H", 0.8333, 0.5, 0.3175], ["H", 0.0, 0.8333, 0.3175], ["H", 1.0, 0.3333, 0.3175], ["Ga", 0.0122, 0.5017, 0.9987], ["Ga", 0.1685, 0.8355, 0.999], ["Ga", 0.0056, 0.0223, 0.0015], ["Ga", 0.1454, 0.3123, 0.0011], ["Ga", 0.3296, 0.6617, 0.0069], ["Ga", 0.3331, 0.1655, 0.9992], ["Ga", 0.4989, 0.4928, 0.9979], ["Ga", 0.6677, 0.8328, 0.997], ["Ga", 0.4965, 0.0012, 0.9974], ["Ga", 0.679, 0.336, 0.9982], ["Ga", 0.8372, 0.6703, 0.9967], ["Ga", 0.8356, 0.1657, 0.0075], ["N", 0.1675, 0.6693, 0.0142], ["N", 0.3343, 0.0003, 0.0127], ["N", 0.1759, 0.17, 0.0158], ["N", 0.3249, 0.4892, 0.011], ["N", 0.4995, 0.832, 0.0114], ["N", 0.5074, 0.3318, 0.0115], ["N", 0.6648, 0.6641, 0.0108], ["N", 0.8291, 0.9955, 0.0141], ["N", 0.6662, 0.1636, 0.0128], ["N", 0.8438, 0.506, 0.0113], ["N", 0.0007, 0.844, 0.0107], ["N", 0.9977, 0.3341, 0.0152], ["Ga", 0.1649, 0.6673, 0.0524], ["Ga", 0.3332, 0.0002, 0.0508], ["Ga", 0.1685, 0.1666, 0.0529], ["Ga", 0.3328, 0.4963, 0.0514], ["Ga", 0.5023, 0.8359, 0.0511], ["Ga", 0.501, 0.3326, 0.0503], ["Ga", 0.667, 0.6662, 0.0499], ["Ga", 0.8327, 0.9973, 0.0526], ["Ga", 0.6643, 0.1666, 0.0517], ["Ga", 0.8347, 0.5012, 0.0502], ["Ga", 0.9998, 0.8344, 0.0501], ["Ga", 0.0012, 0.3355, 0.0531], ["N", 0.0, 0.5, 0.0642], ["N", 0.1667, 0.8333, 0.0642], ["N", 0.0, 0.0, 0.0642], ["N", 0.1667, 0.3333, 0.0642], ["N", 0.3333, 0.6667, 0.0642], ["N", 0.3333, 0.1667, 0.0642], ["N", 0.5, 0.5, 0.0642], ["N", 0.6667, 0.8333, 0.0642], ["N", 0.5, 0.0, 0.0642], ["N", 0.6667, 0.3333, 0.0642], ["N", 0.8333, 0.6667, 0.0642], ["N", 0.8333, 0.1667, 0.0642], ["Ga", 0.0, 0.5, 0.103], ["Ga", 0.1667, 0.8333, 0.103], ["Ga", 0.0, 0.0, 0.103], ["Ga", 0.1667, 0.3333, 0.103], ["Ga", 0.3333, 0.6667, 0.103], ["Ga", 0.3333, 0.1667, 0.103], ["Ga", 0.5, 0.5, 0.103], ["Ga", 0.6667, 0.8333, 0.103], ["Ga", 0.5, 0.0, 0.103], ["Ga", 0.6667, 0.3333, 0.103], ["Ga", 0.8333, 0.6667, 0.103], ["Ga", 0.8333, 0.1667, 0.103], ["N", 0.1667, 0.6667, 0.1157], ["N", 0.3333, 1.0, 0.1157], ["N", 0.1667, 0.1667, 0.1157], ["N", 0.3333, 0.5, 0.1157], ["N", 0.5, 0.8333, 0.1157], ["N", 0.5, 0.3333, 0.1157], ["N", 0.6667, 0.6667, 0.1157], ["N", 0.8333, 1.0, 0.1157], ["N", 0.6667, 0.1667, 0.1157], ["N", 0.8333, 0.5, 0.1157], ["N", 0.0, 0.8333, 0.1157], ["N", 1.0, 0.3333, 0.1157], ["Ga", 0.1667, 0.6667, 0.1545], ["Ga", 0.3333, 1.0, 0.1545], ["Ga", 0.1667, 0.1667, 0.1545], ["Ga", 0.3333, 0.5, 0.1545], ["Ga", 0.5, 0.8333, 0.1545], ["Ga", 0.5, 0.3333, 0.1545], ["Ga", 0.6667, 0.6667, 0.1545], ["Ga", 0.8333, 1.0, 0.1545], ["Ga", 0.6667, 0.1667, 0.1545], ["Ga", 0.8333, 0.5, 0.1545], ["Ga", 0.0, 0.8333, 0.1545], ["Ga", 1.0, 0.3333, 0.1545], ["N", 0.0, 0.5, 0.1672], ["N", 0.1667, 0.8333, 0.1672], ["N", 0.0, 0.0, 0.1672], ["N", 0.1667, 0.3333, 0.1672], ["N", 0.3333, 0.6667, 0.1672], ["N", 0.3333, 0.1667, 0.1672], ["N", 0.5, 0.5, 0.1672], ["N", 0.6667, 0.8333, 0.1672], ["N", 0.5, 0.0, 0.1672], ["N", 0.6667, 0.3333, 0.1672], ["N", 0.8333, 0.6667, 0.1672], ["N", 0.8333, 0.1667, 0.1672], ["Ga", 0.0, 0.5, 0.206], ["Ga", 0.1667, 0.8333, 0.206], ["Ga", 0.0, 0.0, 0.206], ["Ga", 0.1667, 0.3333, 0.206], ["Ga", 0.3333, 0.6667, 0.206], ["Ga", 0.3333, 0.1667, 0.206], ["Ga", 0.5, 0.5, 0.206], ["Ga", 0.6667, 0.8333, 0.206], ["Ga", 0.5, 0.0, 0.206], ["Ga", 0.6667, 0.3333, 0.206], ["Ga", 0.8333, 0.6667, 0.206], ["Ga", 0.8333, 0.1667, 0.206], ["N", 0.1667, 0.6667, 0.2187], ["N", 0.3333, 1.0, 0.2187], ["N", 0.1667, 0.1667, 0.2187], ["N", 0.3333, 0.5, 0.2187], ["N", 0.5, 0.8333, 0.2187], ["N", 0.5, 0.3333, 0.2187], ["N", 0.6667, 0.6667, 0.2187], ["N", 0.8333, 1.0, 0.2187], ["N", 0.6667, 0.1667, 0.2187], ["N", 0.8333, 0.5, 0.2187], ["N", 0.0, 0.8333, 0.2187], ["N", 1.0, 0.3333, 0.2187], ["H", 0.3333, 1.0, 0.239], ["H", 0.1667, 0.1667, 0.239], ["H", 0.3333, 0.5, 0.239], ["H", 0.5, 0.8333, 0.239], ["H", 0.6667, 0.6667, 0.239], ["H", 0.6667, 0.1667, 0.239], ["H", 0.8333, 0.5, 0.239], ["H", 0.0, 0.8333, 0.239], ["H", 1.0, 0.3333, 0.239], ["Ba", 0.3195, 0.7667, 0.9366], ["O", 0.3672, 0.2011, 0.5949], ["Ba", 0.6497, 0.6607, 0.9319], ["O", 0.7465, 0.5903, 0.589], ["Ba", 0.6137, 0.0399, 0.6903], ["La", 0.9178, 0.5195, 0.936], ["Ba", 0.9654, 0.5272, 0.7473], ["La", 0.7163, 0.2893, 0.8788], ["O", 0.3365, 0.602, 0.8394], ["O", 0.9728, 0.7098, 0.7133], ["O", 0.1855, 0.7313, 0.767], ["O", 0.3491, 0.5456, 0.915], ["Ba", 0.8171, 0.9665, 0.799], ["O", 0.5, 0.69, 0.5805], ["Ba", 0.9461, 0.9546, 0.6814], ["O", 0.3018, 0.1645, 0.9638], ["O", 0.1277, 0.207, 0.6951], ["O", 0.6818, 0.3531, 0.7847], ["Ba", 0.3649, 0.6785, 0.7461], ["O", 0.5294, 0.8807, 0.6446], ["Ba", 0.0512, 0.9282, 0.9414], ["Ba", 0.5382, 0.6018, 0.8168], ["O", 0.9567, 0.9664, 0.7589], ["Ba", 0.1391, 0.5123, 0.8773], ["O", 0.9486, 0.2272, 0.7864], ["La", 0.7205, 0.9105, 0.6215], ["Ba", 0.2132, 0.0462, 0.8667], ["Ba", 0.848, 0.3048, 0.6275], ["O", 0.3539, 0.4609, 0.6548], ["O", 0.5012, 0.019, 0.9618], ["O", 0.1835, 0.3715, 0.5939], ["Ba", 0.5412, 0.4481, 0.6203], ["O", 0.3513, 0.2736, 0.84], ["O", 0.0967, 0.6699, 0.9083], ["O", 0.7181, 0.1361, 0.8461], ["O", 0.0122, 0.5806, 0.8431], ["Ba", 0.7898, 0.4819, 0.6835], ["O", 0.9029, 0.3304, 0.9069], ["O", 0.2199, 0.8309, 0.5942], ["O", 0.1647, 0.809, 0.964], ["O", 0.4722, 0.4728, 0.9621], ["Ba", 0.2258, 0.7364, 0.8159], ["La", 0.5466, 0.6661, 0.6781], ["Ba", 0.4648, 0.4455, 0.8757], ["Ba", 0.8686, 0.6712, 0.8646], ["O", 0.0303, 0.0416, 0.8348], ["O", 0.5901, 0.7382, 0.7767], ["O", 0.6891, 0.7908, 0.8499], ["La", 0.4955, 0.2153, 0.8165], ["La", 0.1693, 0.4369, 0.6866], ["Ba", 0.9722, 0.7407, 0.6182], ["La", 0.5, 0.2234, 0.9366], ["Ba", 0.1819, 0.9538, 0.7515], ["Ba", 0.5149, 0.9039, 0.8612], ["La", 0.2568, 0.354, 0.94], ["O", 0.6877, 0.864, 0.9617], ["O", 0.7025, 0.8697, 0.705], ["O", 0.7668, 0.2902, 0.715], ["O", 0.5851, 0.5066, 0.705], ["O", 0.0287, 0.1665, 0.974], ["O", 0.3701, 0.9849, 0.838], ["Ba", 0.1792, 0.2406, 0.8029], ["O", 0.6583, 0.4134, 0.8486], ["Ba", 0.863, 0.3562, 0.8137], ["O", 0.0551, 0.5244, 0.6581], ["O", 0.354, 0.1755, 0.7805], ["O", 0.9595, 0.9582, 0.5951], ["O", 0.19, 0.9819, 0.6528], ["O", 0.9483, 0.8876, 0.8976], ["O", 0.7422, 0.7377, 0.6469], ["Ba", 0.1347, 0.1679, 0.6242], ["O", 0.9905, 0.5115, 0.595], ["O", 0.68, 0.441, 0.9108], ["Ba", 0.3619, 0.2279, 0.6833], ["O", 0.8454, 0.6725, 0.9607], ["Ba", 0.9487, 0.1849, 0.7374], ["Ba", 0.2431, 0.5976, 0.6194], ["Ba", 0.2018, 0.7989, 0.6867], ["O", 0.609, 0.2915, 0.6465], ["O", 0.3522, 0.6715, 0.696], ["Ba", 0.8718, 0.0221, 0.8692], ["O", 0.074, 0.4894, 0.9657], ["O", 0.5588, 0.0961, 0.9047], ["O", 0.878, 0.0905, 0.6459], ["O", 0.1311, 0.4536, 0.7315], ["O", 0.7375, 0.1028, 0.5911], ["O", 0.3838, 0.0407, 0.7119], ["Ba", 0.7553, 0.7353, 0.7398], ["Ba", 0.41, 0.0293, 0.6242], ["O", 0.3177, 0.2448, 0.9092], ["Ba", 0.5557, 0.2836, 0.7426], ["Ba", 0.751, 0.1112, 0.942], ["O", 0.7129, 0.3224, 0.9631]]}, "definitions": "The barrier for holes is the channel's valence edge less the insulator's, and that for electrons is the insulator's conduction edge less the channel's. By our own rule, the glass's valence edge passes over one filled level for every 20 anions, which in oxides usually puts it 0.2 to 0.7 eV under the highest, and with nitrogen can put it further. Its conduction edge passes over up to as many empty levels that are spread over fewer than ten atoms.", "run_times": ["r²SCAN and HSE06 on the channel's crystal (4 atoms): 11 s on 16 vCPUs (Intel Xeon).", "melt, quench and vibrations of the glass with PET-MAD, 6 runs (84 atoms): 1,101 to 1,841 s each on 4 vCPUs (AMD EPYC).", "r²SCAN relaxation of the glass in the DFT code, 6 runs (84 atoms): 346 to 811 s each on 16 vCPUs (AMD EPYC, Intel Xeon).", "levels of the glass in the DFT code, once with HSE06 and twice with dielectric-dependent PBE0, 6 runs (84 atoms): 245 to 793 s each on 16 vCPUs (AMD EPYC, Intel Xeon).", "melt and quench of the insulator on the channel with PET-MAD, 10 runs (261 atoms): 665 to 2,372 s each on 16 vCPUs (AMD EPYC, Intel Xeon).", "r²SCAN relaxation of the stack in the DFT code, 10 runs (351 atoms): 612 to 1,919 s each on 16 vCPUs (Intel Xeon)."]}